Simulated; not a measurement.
{"formula": "Sr2LaWO6", "space_group": "C2/m", "property": "effective masses", "method": {"name": "r²SCAN+U without spin–orbit coupling or phonons, as the bare bands' conductivity masses, averaged over each edge's carriers at 300 K", "program": "The DFT code and BoltzTraP2 26.3.1"}, "notes": ["A carrier's mass is the harmonic mean over directions.", "The distance to the next band is the least at one k-point, among the states within 0.1 eV of the edge.", "The masses are averaged over magnetic domains.", "Spin–orbit coupling on its heavy atoms can change the masses markedly.", "The moments are held in their order, which a real crystal may have lost at 300 K. Another order, even of nearly the same energy, can halve or double a heavy mass.", "These masses can depend strongly on the U, and with the same U two codes differed by a quarter in one of our tests. Real carriers in such a crystal may hop as small polarons, which are left out.", "The remaining notes are on the crystal's structure and ground state.", "The gap in r²SCAN+U may be too narrow, but a U on Mo or W can also open a gap in a crystal that is really a metal.", "The magnetic orders were compared without spin–orbit coupling, which is strong on W, and can change which is lowest.", "r²SCAN+U can choose the wrong magnetic order, or give one to a crystal that really has none.", "A U can give moments to a compound with one d electron that really has none, as it does the metal SrVO₃, and VO₂, whose ions really pair."], "caution": "Some of these results are doubtful; see the notes after them.", "values": {"electron_mass_mₑ": 1.2, "electron_masses_by_direction_mₑ": {"at 5° from the normal to the bc plane": 0.84, "across that direction": 1.5}, "electron_density_of_states_mass_mₑ": 2.2, "effective_density_of_conduction_states_at_300_K_per_cm3": 8.3e+19, "distance_to_the_next_conduction_band_of_its_spin_eV": 0.14, "hole_mass_mₑ": 5.7, "hole_masses_by_direction_mₑ": {"at 5° from c": 3.9, "along b": 4.2, "at 5° from the normal to the bc plane": 31}, "hole_density_of_states_mass_mₑ": 7.2, "effective_density_of_valence_states_at_300_K_per_cm3": 4.8e+20, "distance_to_the_next_valence_band_of_its_spin_eV": 2.3}, "structure": {"cell": {"a": 10.15, "b": 6.001, "c": 6.016, "beta": 124.55}, "sites": [["Sr", "4i", 0.2452, 0, 0.7204], ["La", "2a", 0, 0, 0], ["W", "2d", 0, 0.5, 0.5], ["O", "4i", 0.2845, 0, 0.1788], ["O", "8j", 0.0619, 0.2648, 0.3347]], "relaxed_in": "r²SCAN+U (U = 3 eV on W)", "starting_structure": "a calculated one from the Alexandria database"}, "ground_state": {"method": "r²SCAN+U", "program": "dft", "energy_above_hull_meV_per_atom": 79, "magnetic_order": "antiferromagnetic"}, "notes_on_the_results": {"notes": ["The magnetic cell is twice as large as the crystal's primitive cell. That folds the bands, so the next band can be the same one, brought from another wavevector.", "The remaining notes are on the crystal's structure and ground state.", "The lowest calculated mixture of competing phases rests on the fitted energy of W, with which that metal's compounds are usually off by 0.1 eV for each of its atoms, and seldom by over 0.3. Alloys and other metal-rich compounds of W are left out in r²SCAN+U, and one of them might lower the mixture."], "on_the_method": {"known_error": "We have no test on magnets or on bands as narrow as its holes', whose masses depend strongly on the functional and the U, and whose real carriers often hop as small polarons."}}, "run_times": {"this_property": ["r²SCAN+U single point with band energies, 5 runs (20 atoms, 126 k-points, spin-polarised): from 35 s (bands at 320 k-points) to 68 s (bands at 297 k-points) on 16 vCPUs (AMD EPYC), summing to 4.2 min.", "BoltzTraP2, band interpolation and Boltzmann transport (20 atoms, 8 bands, 617 irreducible k-points): 8 s on 4 vCPUs (AMD EPYC).", "Together these used 68 vCPU-minutes."]}}